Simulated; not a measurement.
{"formula": "Tb2Ti2O5S2", "space_group": "I4/mmm", "property": "point defect", "of": {"defect": "O vacancy", "site": ["O", "8g", 0, 0.5, 0.099]}, "method": {"name": "r²SCAN supercell at one k-point, searched from several starting structures in PBEsol, corrected for its size, and set against HSE06's band edges", "program": "VASP 6.6.1, with our DFT code for the band edges and the permittivity, and pydefect 0.10.1 for the correction", "known_error": "Seven anion vacancies' levels were 0.6 eV from measured ones on average; formation energies were 0.5 eV off for Schottky and Frenkel pairs, nearly all in halides, and a like calculation of neutral oxygen vacancies was 0.8 eV off."}, "notes": ["Aligned by the mean electrostatic potential, HSE06's valence-band top lies 0.34 eV below r²SCAN's, and its conduction-band bottom 0.47 eV above r²SCAN's, whose gap is 1.08 eV with the supercell's settings. The 4f electrons of Tb are held in the core, so any band edge, level or trapping that they would bring is left out. Unless it is said below, a deep level stays put while those edges move, so its depth changes by that edge's shift.", "The competing phases have Tb only as trivalent, so a real phase with another valence could raise the defect's least cost.", "The remaining notes are on the crystal's structure and ground state.", "Tb is calculated as trivalent, with its 4f electrons held in the core, so their moment and levels are left out. Its PAW file is pslibrary's, regenerated with an added f projector that was set by agreement with VASP.", "Tb's filled 4f level can really lie above the anions' bands, and narrow the gap greatly."], "caution": "Some of these results are doubtful; see the notes after them.", "structure": {"cell": {"a": 3.778, "c": 22.951}, "sites": [["Tb", "4e", 0, 0, 0.3339], ["Ti", "4e", 0, 0, 0.0783], ["O", "2a", 0, 0, 0], ["O", "8g", 0, 0.5, 0.099], ["S", "4e", 0, 0, 0.2046]], "relaxed_in": "r²SCAN", "starting_structure": "a measured one from the Crystallography Open Database"}, "values": {"host_band_gap_eV": 1.89, "stable_charges": [2, 0], "further_charges_may_be_stable": true, "transition_levels": [{"charges": "+2/0", "above_valence_band_eV": 1.5, "below_conduction_band_eV": 0.39}], "formation_energy_with_fermi_level_at_valence_band_top_eV": {"+2": -1.47, "0": 1.54}, "formation_energy_with_fermi_level_in_mid_gap_eV": 0.42, "growth_for_these_energies": {"favours_the_defect": "most", "chemical_potentials_from_elements_at_0_K_eV": {"O": -4.26}, "in_equilibrium_with": ["solid Tb₂O₂S from the Materials Project", "solid Ti₃S₄ (structure by analogy)", "solid Tb₃Ti₄O₁₂ (structure by analogy)"]}, "opposite_growth": {"chemical_potentials_from_elements_at_0_K_eV": {"O": -2.51}, "in_equilibrium_with": ["elemental S", "solid Tb₂Ti₂O₇ from the Materials Project"], "adds_to_formation_energy_eV": 1.76}}, "ground_state": {"method": "r²SCAN", "program": "our DFT code", "energy_above_hull_meV_per_atom": 0, "magnetic_order_without_4f_moments": "none"}, "notes_on_the_results": {"notes": ["Charges from +2 to 0 were calculated, in a supercell of 99 atoms whose images lie 11.3 Å apart. There, at one mean-value k-point, away from Γ, VASP relaxed seven defect structures with PBEsol, and then, with r²SCAN, the best at each charge that the defect held. A relaxation stops, often at its first step in the second functional, once it is predicted to gain under 4 meV more in the first or 8 meV in the second, and that gain is counted. One that runs out of steps may have up to 50 meV left. The size correction (after Kumagai and Oba) uses a static permittivity of 24 to 42 by axis. Of two sites it is on the one that is lowest at a charge of +2, by 0.01 eV in PBEsol. Its other charges were started only there, and on another site its levels may differ.", "The level (+2/0) takes more than one electron at once, but there the charge +1 lies 0.03 eV higher with its electron self-trapped (and its self-interaction taken out), so near that a negative U isn't shown.", "At a charge of +2, its 2 nearest Ti (at first 1.95 Å away) move about 0.15 Å outwards. At a charge of 0, its 2 nearest Ti (at first 1.95 Å away) move about 0.05 Å outwards.", "The following capture's numbers are only for information, and aren't settled, since one of its two states is never stable. At a charge of +1 the defect can capture a hole from the valence-band top, which frees 1.54 eV. The atoms then move, by 1.6 amu^½ Å in mass-weighted distance, and give 0.55 eV to phonons, so the emission peaks at 0.99 eV. Of that relaxation, 0.22 eV is the correction for the cell's size, mostly for the ions' polarisation beyond it. The motion and its forces are only those within the cell. By the forces that set off that motion, the phonons' mean energy is 71 meV, and so the Huang–Rhys factor is 7.7. That makes the band 0.46 eV wide at half its height in the cold, and 0.50 eV at 300 K. The two states' parabolas cross 0.44 eV up, which is the classical barrier to capture without light. Any error in HSE06's gap passes into these energies. This capture is at the level (+2/+1), 1.54 eV above the valence-band top and 0.36 eV below the conduction-band bottom. That isn't among the levels above, since the state at a charge of +1 misses being stable by 0.03 eV where it comes nearest. In that state the electron traps itself. 51% of its orbital is on one Ti, with 9% on another Ti nearby. The first Ti's 4 bonds to O, of 1.80 to 1.91 Å, lengthen by between 0.02 and 0.08 Å, and its bond to S, of 2.72 Å, lengthens by 0.07 Å.", "No run was made at a negative charge, since the search stops where PBEsol shows no level of the defect's own for more electrons, so such a state isn't ruled out.", "With the Fermi level at the valence-band top, the formation energy is 0.06 eV at a charge of +1. By these runs that charge is never stable.", "O₂ is taken as no richer than at 1000 K and 1 bar, and all else is at 0 K. With the Fermi level less than 0.74 eV above the valence-band top its energy is below zero, so it would form until it had pushed the Fermi level back.", "The remaining notes are on the crystal's structure and ground state.", "At its size, the gap in r²SCAN is typically 20 to 40% too narrow, by our tests, and can be under half the real one."]}, "run_times": {"this_property": ["Our DFT code, r²SCAN single point (11 atoms, 72 k-points): 11 s on 4 vCPUs (AMD EPYC).", "Our DFT code, HSE06 single point with band energies (11 atoms, 147 k-points, bands at 1 k-point): 84 s on 16 vCPUs (AMD EPYC).", "Our DFT code, r²SCAN single point with band energies (11 atoms, 144 k-points, bands at 4 k-points): 11 s on 4 vCPUs (AMD EPYC).", "Our DFT code, r²SCAN DFPT Γ-point phonons, permittivity and Born charges with their ground state (11 atoms, 128 k-points, 512-point k-mesh for the field's response in a reduced basis, 1,536-point k-mesh for the sum of the electric susceptibility): 8.1 min on 16 vCPUs (AMD EPYC).", "pydefect, finite-size charge corrections, 8 runs: 2 to 8 s each on 4 vCPUs (AMD EPYC), summing to 25 s.", "Its runs, timed or not, include those on the perfect crystal, and any on an element, but not those behind its hull of competing phases."]}}